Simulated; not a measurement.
{"material": "amorphous BeSrO₂ on 4H-SiC", "family": "amorphous insulators on GaN and silicon carbide", "design": {"channel": "4H-SiC", "host": "Sr", "guest": "Be", "share": 0.5, "nitrogen": 0}, "what": "one periodic stack of amorphous BeSrO₂ and 4H-SiC(0001), with two interfaces", "formula": "Be28Sr28C120H24O68Si120", "method": "Quenched from the melt with the learned potential PET-MAD, and partly relaxed in r²SCAN with the channel's inner planes held. The barriers use this stack's line-up, HSE06 edges for the channel, and dielectric-dependent PBE0 edges for the vibrating glass. The channel is two mirrored halves, whose backs are capped with hydrogen and face each other across a gap.", "check_against_measurements": {"summary": "Barriers for holes were compared with 18 photoemission values from three groups, mostly of simple oxides on GaN. A change of insulator within one group's values was 0.63 eV off, against 1.03 eV for predicting no change, but among the metal oxides alone it was hardly better than predicting no change. Barriers for electrons failed the same check (1.6 eV off, no better than no change), and oxynitrides, the interface's own dipole and the other properties are unchecked.", "properties": {"barrier for holes": {"bar": "missed, with an error in a change of 0.63 eV, where 0.5 was allowed and predicting no change gives 1.03", "least_change_taken_as_resolved": "0.65 eV"}}, "failed": {"barrier for electrons": "an error in a change of 1.63 eV, against a bar of 0.50 and 1.60 for predicting no change"}}, "known_limit": "Against 12 measured cases on GaN and SiC, ten of this method's conduction edges were within about 0.8 eV, as often high as low. MgO's was about 3 eV too low, and that of an oxide of Al and Ti 1.5 eV too high. So a change in the barrier for electrons between insulators was no better than predicting none.", "caveats": ["By our own rule, a cell is partly crystallised if its cations' strongest Bragg peak is over half a perfect crystal's. Glassy ones have 0.15 to 0.4 of it, and some lie between.", "The hybrid's gaps of these glasses can miss those of real films by about 2 eV either way. Silica's is 9.9 eV against a measured 8.9 (Afanas'ev and Stesmans, 2000), and MgO's barriers on GaN are 2.3 eV for holes and 0.1 for electrons, against a measured 1.2 and 2.8 (Supardan and colleagues, 2019)."], "quench_ps": 13.8, "partly_crystallised": false, "strongest_bragg_peak_of_the_cations": 0.191, "barriers_ev": {"electrons": -0.278, "holes": 2.784}, "r2scan_gap_at_one_k_point_ev": 2.207, "largest_force_left_ev_angstrom": 0.214, "structure_from_learned_potential": {"lattice_angstrom": [[9.228, 5.328, 0.0], [-9.228, 5.328, 0.0], [0.0, 0.0, 46.915]], "sites_fractional": [["Si", 0.9985, 0.5025, 0.5836], ["Si", 0.1671, 0.8365, 0.5844], ["Si", 0.0047, 0.0126, 0.5848], ["Si", 0.1706, 0.3369, 0.5821], ["Si", 0.3274, 0.662, 0.5837], ["Si", 0.334, 0.1731, 0.5857], ["Si", 0.499, 0.5024, 0.583], ["Si", 0.6669, 0.8358, 0.585], ["Si", 0.5008, 0.997, 0.5834], ["Si", 0.6664, 0.3307, 0.5858], ["Si", 0.8367, 0.6716, 0.5848], ["Si", 0.8305, 0.1645, 0.5832], ["C", 0.1655, 0.6681, 0.5704], ["C", 0.3348, 0.003, 0.572], ["C", 0.1695, 0.1711, 0.5698], ["C", 0.3334, 0.5021, 0.5692], ["C", 0.4969, 0.8284, 0.5709], ["C", 0.5025, 0.3359, 0.5713], ["C", 0.6689, 0.6698, 0.5718], ["C", 0.8333, 0.0001, 0.5704], ["C", 0.6653, 0.166, 0.5703], ["C", 0.8319, 0.5012, 0.5715], ["C", 0.0016, 0.8403, 0.5716], ["C", 0.9995, 0.3343, 0.5713], ["Si", 0.1666, 0.6671, 0.5303], ["Si", 0.3335, 0.0008, 0.5311], ["Si", 0.1673, 0.1671, 0.5302], ["Si", 0.3334, 0.5004, 0.5297], ["Si", 0.4993, 0.8321, 0.5305], ["Si", 0.5005, 0.3334, 0.5309], ["Si", 0.6675, 0.6676, 0.5308], ["Si", 0.8332, 0.9996, 0.5305], ["Si", 0.6661, 0.1667, 0.5304], ["Si", 0.8327, 0.5, 0.5308], ["Si", 0.0002, 0.8349, 0.5309], ["Si", 0.9996, 0.3333, 0.5305], ["C", 0.1667, 0.5, 0.5172], ["C", 0.3333, 0.8333, 0.5172], ["C", 0.1667, 1.0, 0.5172], ["C", 0.3333, 0.3333, 0.5172], ["C", 0.5, 0.6667, 0.5172], ["C", 0.5, 0.1667, 0.5172], ["C", 0.6667, 0.5, 0.5172], ["C", 0.8333, 0.8333, 0.5172], ["C", 0.6667, 1.0, 0.5172], ["C", 0.8333, 0.3333, 0.5172], ["C", 0.0, 0.6667, 0.5172], ["C", 0.0, 0.1667, 0.5172], ["Si", 0.1667, 0.5, 0.4768], ["Si", 0.3333, 0.8333, 0.4768], ["Si", 0.1667, 1.0, 0.4768], ["Si", 0.3333, 0.3333, 0.4768], ["Si", 0.5, 0.6667, 0.4768], ["Si", 0.5, 0.1667, 0.4768], ["Si", 0.6667, 0.5, 0.4768], ["Si", 0.8333, 0.8333, 0.4768], ["Si", 0.6667, 1.0, 0.4768], ["Si", 0.8333, 0.3333, 0.4768], ["Si", 0.0, 0.6667, 0.4768], ["Si", 0.0, 0.1667, 0.4768], ["C", 0.1667, 0.6667, 0.4633], ["C", 0.3333, 0.0, 0.4633], ["C", 0.1667, 0.1667, 0.4633], ["C", 0.3333, 0.5, 0.4633], ["C", 0.5, 0.8333, 0.4633], ["C", 0.5, 0.3333, 0.4633], ["C", 0.6667, 0.6667, 0.4633], ["C", 0.8333, 0.0, 0.4633], ["C", 0.6667, 0.1667, 0.4633], ["C", 0.8333, 0.5, 0.4633], ["C", 0.0, 0.8333, 0.4633], ["C", 0.0, 0.3333, 0.4633], ["Si", 0.1667, 0.6667, 0.4231], ["Si", 0.3333, 0.0, 0.4231], ["Si", 0.1667, 0.1667, 0.4231], ["Si", 0.3333, 0.5, 0.4231], ["Si", 0.5, 0.8333, 0.4231], ["Si", 0.5, 0.3333, 0.4231], ["Si", 0.6667, 0.6667, 0.4231], ["Si", 0.8333, 0.0, 0.4231], ["Si", 0.6667, 0.1667, 0.4231], ["Si", 0.8333, 0.5, 0.4231], ["Si", 0.0, 0.8333, 0.4231], ["Si", 0.0, 0.3333, 0.4231], ["C", 1.0, 0.5, 0.4098], ["C", 0.1667, 0.8333, 0.4098], ["C", 0.0, 0.0, 0.4098], ["C", 0.1667, 0.3333, 0.4098], ["C", 0.3333, 0.6667, 0.4098], ["C", 0.3333, 0.1667, 0.4098], ["C", 0.5, 0.5, 0.4098], ["C", 0.6667, 0.8333, 0.4098], ["C", 0.5, 1.0, 0.4098], ["C", 0.6667, 0.3333, 0.4098], ["C", 0.8333, 0.6667, 0.4098], ["C", 0.8333, 0.1667, 0.4098], ["Si", 1.0, 0.5, 0.3695], ["Si", 0.1667, 0.8333, 0.3695], ["Si", 0.0, 0.0, 0.3695], ["Si", 0.1667, 0.3333, 0.3695], ["Si", 0.3333, 0.6667, 0.3695], ["Si", 0.3333, 0.1667, 0.3695], ["Si", 0.5, 0.5, 0.3695], ["Si", 0.6667, 0.8333, 0.3695], ["Si", 0.5, 1.0, 0.3695], ["Si", 0.6667, 0.3333, 0.3695], ["Si", 0.8333, 0.6667, 0.3695], ["Si", 0.8333, 0.1667, 0.3695], ["C", 0.1667, 0.6667, 0.356], ["C", 0.3333, 0.0, 0.356], ["C", 0.1667, 0.1667, 0.356], ["C", 0.3333, 0.5, 0.356], ["C", 0.5, 0.8333, 0.356], ["C", 0.5, 0.3333, 0.356], ["C", 0.6667, 0.6667, 0.356], ["C", 0.8333, 0.0, 0.356], ["C", 0.6667, 0.1667, 0.356], ["C", 0.8333, 0.5, 0.356], ["C", 0.0, 0.8333, 0.356], ["C", 0.0, 0.3333, 0.356], ["H", 0.1667, 0.6667, 0.3332], ["H", 0.3333, 0.0, 0.3332], ["H", 0.1667, 0.1667, 0.3332], ["H", 0.3333, 0.5, 0.3332], ["H", 0.5, 0.8333, 0.3332], ["H", 0.5, 0.3333, 0.3332], ["H", 0.6667, 0.6667, 0.3332], ["H", 0.8333, 0.0, 0.3332], ["H", 0.6667, 0.1667, 0.3332], ["H", 0.8333, 0.5, 0.3332], ["H", 0.0, 0.8333, 0.3332], ["H", 0.0, 0.3333, 0.3332], ["Si", 0.9963, 0.5044, 0.0], ["Si", 0.1698, 0.8376, 0.0004], ["Si", 0.0095, 0.0024, 0.9976], ["Si", 0.1665, 0.3405, 0.9996], ["Si", 0.3333, 0.6712, 0.0014], ["Si", 0.3365, 0.1675, 0.0007], ["Si", 0.4929, 0.5011, 0.9999], ["Si", 0.6672, 0.8329, 0.9975], ["Si", 0.4988, 0.9978, 0.0003], ["Si", 0.6663, 0.336, 0.9998], ["Si", 0.8301, 0.6637, 0.9993], ["Si", 0.8336, 0.1703, 0.9976], ["C", 0.1655, 0.6695, 0.0134], ["C", 0.3343, 0.0013, 0.0145], ["C", 0.1686, 0.1711, 0.0123], ["C", 0.3307, 0.5034, 0.0144], ["C", 0.503, 0.8344, 0.0136], ["C", 0.4996, 0.3363, 0.0129], ["C", 0.6647, 0.6664, 0.0124], ["C", 0.8377, 0.0021, 0.0105], ["C", 0.666, 0.1673, 0.0124], ["C", 0.8309, 0.5009, 0.0143], ["C", 0.9995, 0.8332, 0.0122], ["C", 0.9983, 0.3363, 0.0126], ["Si", 0.1663, 0.6672, 0.0538], ["Si", 0.3336, 0.0001, 0.0541], ["Si", 0.1664, 0.1673, 0.0532], ["Si", 0.3329, 0.5005, 0.054], ["Si", 0.5011, 0.8335, 0.0536], ["Si", 0.5001, 0.334, 0.0535], ["Si", 0.6663, 0.6667, 0.0531], ["Si", 0.8344, 0.0004, 0.0523], ["Si", 0.6668, 0.1668, 0.0531], ["Si", 0.8328, 0.5001, 0.0539], ["Si", 0.9997, 0.8333, 0.0532], ["Si", 0.9994, 0.3336, 0.0532], ["C", 0.1667, 0.5, 0.067], ["C", 0.3333, 0.8333, 0.067], ["C", 0.1667, 1.0, 0.067], ["C", 0.3333, 0.3333, 0.067], ["C", 0.5, 0.6667, 0.067], ["C", 0.5, 0.1667, 0.067], ["C", 0.6667, 0.5, 0.067], ["C", 0.8333, 0.8333, 0.067], ["C", 0.6667, 1.0, 0.067], ["C", 0.8333, 0.3333, 0.067], ["C", 0.0, 0.6667, 0.067], ["C", 0.0, 0.1667, 0.067], ["Si", 0.1667, 0.5, 0.1073], ["Si", 0.3333, 0.8333, 0.1073], ["Si", 0.1667, 1.0, 0.1073], ["Si", 0.3333, 0.3333, 0.1073], ["Si", 0.5, 0.6667, 0.1073], ["Si", 0.5, 0.1667, 0.1073], ["Si", 0.6667, 0.5, 0.1073], ["Si", 0.8333, 0.8333, 0.1073], ["Si", 0.6667, 1.0, 0.1073], ["Si", 0.8333, 0.3333, 0.1073], ["Si", 0.0, 0.6667, 0.1073], ["Si", 0.0, 0.1667, 0.1073], ["C", 0.1667, 0.6667, 0.1208], ["C", 0.3333, 0.0, 0.1208], ["C", 0.1667, 0.1667, 0.1208], ["C", 0.3333, 0.5, 0.1208], ["C", 0.5, 0.8333, 0.1208], ["C", 0.5, 0.3333, 0.1208], ["C", 0.6667, 0.6667, 0.1208], ["C", 0.8333, 0.0, 0.1208], ["C", 0.6667, 0.1667, 0.1208], ["C", 0.8333, 0.5, 0.1208], ["C", 0.0, 0.8333, 0.1208], ["C", 0.0, 0.3333, 0.1208], ["Si", 0.1667, 0.6667, 0.161], ["Si", 0.3333, 0.0, 0.161], ["Si", 0.1667, 0.1667, 0.161], ["Si", 0.3333, 0.5, 0.161], ["Si", 0.5, 0.8333, 0.161], ["Si", 0.5, 0.3333, 0.161], ["Si", 0.6667, 0.6667, 0.161], ["Si", 0.8333, 0.0, 0.161], ["Si", 0.6667, 0.1667, 0.161], ["Si", 0.8333, 0.5, 0.161], ["Si", 0.0, 0.8333, 0.161], ["Si", 0.0, 0.3333, 0.161], ["C", 1.0, 0.5, 0.1743], ["C", 0.1667, 0.8333, 0.1743], ["C", 0.0, 0.0, 0.1743], ["C", 0.1667, 0.3333, 0.1743], ["C", 0.3333, 0.6667, 0.1743], ["C", 0.3333, 0.1667, 0.1743], ["C", 0.5, 0.5, 0.1743], ["C", 0.6667, 0.8333, 0.1743], ["C", 0.5, 1.0, 0.1743], ["C", 0.6667, 0.3333, 0.1743], ["C", 0.8333, 0.6667, 0.1743], ["C", 0.8333, 0.1667, 0.1743], ["Si", 1.0, 0.5, 0.2147], ["Si", 0.1667, 0.8333, 0.2147], ["Si", 0.0, 0.0, 0.2147], ["Si", 0.1667, 0.3333, 0.2147], ["Si", 0.3333, 0.6667, 0.2147], ["Si", 0.3333, 0.1667, 0.2147], ["Si", 0.5, 0.5, 0.2147], ["Si", 0.6667, 0.8333, 0.2147], ["Si", 0.5, 1.0, 0.2147], ["Si", 0.6667, 0.3333, 0.2147], ["Si", 0.8333, 0.6667, 0.2147], ["Si", 0.8333, 0.1667, 0.2147], ["C", 0.1667, 0.6667, 0.2281], ["C", 0.3333, 0.0, 0.2281], ["C", 0.1667, 0.1667, 0.2281], ["C", 0.3333, 0.5, 0.2281], ["C", 0.5, 0.8333, 0.2281], ["C", 0.5, 0.3333, 0.2281], ["C", 0.6667, 0.6667, 0.2281], ["C", 0.8333, 0.0, 0.2281], ["C", 0.6667, 0.1667, 0.2281], ["C", 0.8333, 0.5, 0.2281], ["C", 0.0, 0.8333, 0.2281], ["C", 0.0, 0.3333, 0.2281], ["H", 0.1667, 0.6667, 0.2509], ["H", 0.3333, 0.0, 0.2509], ["H", 0.1667, 0.1667, 0.2509], ["H", 0.3333, 0.5, 0.2509], ["H", 0.5, 0.8333, 0.2509], ["H", 0.5, 0.3333, 0.2509], ["H", 0.6667, 0.6667, 0.2509], ["H", 0.8333, 0.0, 0.2509], ["H", 0.6667, 0.1667, 0.2509], ["H", 0.8333, 0.5, 0.2509], ["H", 0.0, 0.8333, 0.2509], ["H", 0.0, 0.3333, 0.2509], ["Be", 0.3429, 0.8354, 0.9525], ["Be", 0.0998, 0.527, 0.7906], ["O", 0.5254, 0.2761, 0.6882], ["O", 0.7255, 0.1582, 0.7164], ["O", 0.1535, 0.8053, 0.8791], ["O", 0.3541, 0.4839, 0.6664], ["O", 0.2357, 0.0416, 0.913], ["Sr", 0.9638, 0.1735, 0.7334], ["O", 0.8845, 0.8419, 0.8178], ["O", 0.2932, 0.8758, 0.6847], ["Be", 0.1075, 0.7589, 0.8485], ["Be", 0.2056, 0.0128, 0.9525], ["O", 0.089, 0.9601, 0.6856], ["O", 0.3267, 0.8394, 0.9204], ["Sr", 0.2062, 0.6631, 0.7289], ["O", 0.1783, 0.3926, 0.7137], ["O", 0.4663, 0.315, 0.8876], ["O", 0.3276, 0.6759, 0.966], ["O", 0.6699, 0.3205, 0.6206], ["Sr", 0.0212, 0.957, 0.8642], ["O", 0.422, 0.635, 0.7134], ["Be", 0.0184, 0.4903, 0.8362], ["O", 0.3161, 0.5161, 0.9198], ["O", 0.0978, 0.6498, 0.7751], ["O", 0.3458, 0.2528, 0.7924], ["O", 0.4007, 0.4225, 0.7473], ["Sr", 0.1097, 0.9693, 0.7809], ["O", 0.0674, 0.2472, 0.6654], ["O", 0.8795, 0.1018, 0.8489], ["Sr", 0.6179, 0.8267, 0.7423], ["Be", 0.1466, 0.5593, 0.6346], ["O", 0.8528, 0.6794, 0.62], ["O", 0.0045, 0.5132, 0.619], ["O", 0.1854, 0.3483, 0.6176], ["Sr", 0.3722, 0.8271, 0.7996], ["O", 0.5371, 0.3982, 0.8319], ["Be", 0.8191, 0.4877, 0.9528], ["Sr", 0.4819, 0.5439, 0.7945], ["O", 0.2859, 0.1481, 0.8529], ["Sr", 0.0056, 0.376, 0.9298], ["Sr", 0.3113, 0.6722, 0.8864], ["O", 0.1436, 0.4843, 0.8512], ["O", 0.8152, 0.147, 0.6178], ["O", 0.5169, 0.9838, 0.618], ["O", 0.2628, 0.1279, 0.7413], ["Sr", 0.7287, 0.1826, 0.8051], ["O", 0.6685, 0.8555, 0.62], ["Sr", 0.4318, 0.0484, 0.7232], ["Be", 0.4875, 0.5862, 0.6892], ["O", 0.6491, 0.6542, 0.685], ["O", 0.9778, 0.5144, 0.9655], ["O", 0.0109, 0.7082, 0.6651], ["Be", 0.0204, 0.5886, 0.6812], ["O", 0.7063, 0.2126, 0.8572], ["Sr", 0.431, 0.7791, 0.6606], ["Sr", 0.0841, 0.2486, 0.818], ["O", 0.1782, 0.368, 0.9647], ["Sr", 0.4404, 0.1007, 0.6495], ["Be", 0.339, 0.4728, 0.6324], ["Be", 0.3154, 0.0348, 0.8355], ["O", 0.8347, 0.1778, 0.9628], ["O", 0.4617, 0.4994, 0.9653], ["Be", 0.4293, 0.3056, 0.8552], ["O", 0.3355, 0.1515, 0.9659], ["O", 0.3007, 0.6283, 0.6196], ["O", 0.9433, 0.0721, 0.7806], ["Be", 0.0055, 0.7119, 0.6322], ["Sr", 0.8519, 0.2996, 0.656], ["O", 0.8296, 0.1681, 0.9026], ["Sr", 0.6313, 0.4805, 0.6511], ["Sr", 0.6427, 0.6352, 0.9312], ["O", 0.6693, 0.8249, 0.9629], ["O", 0.4725, 0.0785, 0.8253], ["Sr", 0.8521, 0.9976, 0.9332], ["O", 0.4826, 0.5103, 0.6174], ["O", 0.1548, 0.8205, 0.619], ["Be", 0.275, 0.5633, 0.8313], ["Be", 0.7268, 0.0455, 0.6955], ["O", 0.1233, 0.5321, 0.6679], ["Sr", 0.6925, 0.8409, 0.8438], ["Be", 0.8226, 0.8874, 0.7892], ["Be", 0.3554, 0.1409, 0.8863], ["O", 0.046, 0.0023, 0.9623], ["O", 0.6666, 0.0228, 0.6643], ["Be", 0.3222, 0.5327, 0.9529], ["O", 0.9345, 0.5371, 0.7083], ["O", 0.0169, 0.0528, 0.6192], ["Be", 0.5071, 0.3005, 0.803], ["O", 0.6509, 0.8489, 0.7935], ["O", 0.246, 0.5301, 0.7983], ["Sr", 0.0138, 0.744, 0.9251], ["O", 0.6758, 0.3499, 0.9649], ["Sr", 0.739, 0.4529, 0.8718], ["O", 0.64, 0.3443, 0.7824], ["O", 0.1885, 0.8847, 0.8259], ["Be", 0.3377, 0.266, 0.7596], ["O", 0.8377, 0.7848, 0.7621], ["O", 0.1917, 0.8579, 0.965], ["Be", 0.2885, 0.9243, 0.8989], ["Be", 0.1444, 0.8604, 0.6771], ["Sr", 0.8587, 0.903, 0.6566], ["Be", 0.0869, 0.2049, 0.635], ["Be", 0.5413, 0.112, 0.856], ["O", 0.3313, 0.1852, 0.6197], ["Be", 0.3323, 0.4793, 0.7268], ["Sr", 0.6136, 0.1527, 0.9302], ["O", 0.4353, 0.0492, 0.8814], ["Sr", 0.8802, 0.7662, 0.7131], ["Sr", 0.7009, 0.3704, 0.7274], ["Sr", 0.8656, 0.6098, 0.796], ["Sr", 0.3184, 0.299, 0.9305], ["Be", 0.8144, 0.1628, 0.8706], ["O", 0.482, 0.9752, 0.9659], ["O", 0.8047, 0.9641, 0.7057], ["O", 0.8292, 0.4861, 0.9188], ["O", 0.4251, 0.6806, 0.8397], ["Be", 0.1729, 0.4124, 0.6793], ["O", 0.9736, 0.6038, 0.8426], ["O", 0.9647, 0.4044, 0.807], ["O", 0.8235, 0.6434, 0.9641], ["Be", 0.6713, 0.0065, 0.63], ["O", 0.8294, 0.8081, 0.8971], ["O", 0.4143, 0.8642, 0.7509], ["Sr", 0.2606, 0.2123, 0.6932]]}, "structure_after_r2scan": {"lattice_angstrom": [[9.228, 5.328, 0.0], [-9.228, 5.328, 0.0], [0.0, 0.0, 46.915]], "sites_fractional": [["Si", 0.9983, 0.5033, 0.5834], ["Si", 0.1651, 0.8344, 0.5852], ["Si", 0.0043, 0.0094, 0.5844], ["Si", 0.1687, 0.335, 0.5824], ["Si", 0.3257, 0.6605, 0.5842], ["Si", 0.3366, 0.1757, 0.5862], ["Si", 0.4978, 0.5023, 0.5834], ["Si", 0.6684, 0.8342, 0.5845], ["Si", 0.5046, 0.9973, 0.5845], ["Si", 0.6695, 0.3311, 0.5853], ["Si", 0.8348, 0.6681, 0.5847], ["Si", 0.8317, 0.164, 0.583], ["C", 0.1657, 0.6686, 0.5706], ["C", 0.3358, 0.0027, 0.5736], ["C", 0.1702, 0.1703, 0.5702], ["C", 0.3319, 0.5008, 0.5696], ["C", 0.4969, 0.8276, 0.5715], ["C", 0.5038, 0.3369, 0.5716], ["C", 0.6678, 0.6677, 0.5717], ["C", 0.8342, 0.9996, 0.5701], ["C", 0.6664, 0.165, 0.5702], ["C", 0.8326, 0.5006, 0.5708], ["C", 0.0007, 0.838, 0.5716], ["C", 0.9996, 0.3349, 0.5716], ["Si", 0.1666, 0.6672, 0.5304], ["Si", 0.3338, 0.0007, 0.5316], ["Si", 0.1675, 0.1671, 0.5303], ["Si", 0.3331, 0.5002, 0.5299], ["Si", 0.499, 0.8318, 0.5308], ["Si", 0.5008, 0.3337, 0.531], ["Si", 0.6672, 0.667, 0.5308], ["Si", 0.8333, 0.9993, 0.5303], ["Si", 0.6661, 0.1663, 0.5304], ["Si", 0.8329, 0.5, 0.5306], ["Si", 0.0, 0.8344, 0.531], ["Si", 0.9996, 0.3335, 0.5305], ["C", 0.1667, 0.5, 0.5172], ["C", 0.3333, 0.8333, 0.5172], ["C", 0.1667, 1.0, 0.5172], ["C", 0.3333, 0.3333, 0.5172], ["C", 0.5, 0.6667, 0.5172], ["C", 0.5, 0.1667, 0.5172], ["C", 0.6667, 0.5, 0.5172], ["C", 0.8333, 0.8333, 0.5172], ["C", 0.6667, 1.0, 0.5172], ["C", 0.8333, 0.3333, 0.5172], ["C", 0.0, 0.6667, 0.5172], ["C", 0.0, 0.1667, 0.5172], ["Si", 0.1667, 0.5, 0.4768], ["Si", 0.3333, 0.8333, 0.4768], ["Si", 0.1667, 1.0, 0.4768], ["Si", 0.3333, 0.3333, 0.4768], ["Si", 0.5, 0.6667, 0.4768], ["Si", 0.5, 0.1667, 0.4768], ["Si", 0.6667, 0.5, 0.4768], ["Si", 0.8333, 0.8333, 0.4768], ["Si", 0.6667, 1.0, 0.4768], ["Si", 0.8333, 0.3333, 0.4768], ["Si", 0.0, 0.6667, 0.4768], ["Si", 0.0, 0.1667, 0.4768], ["C", 0.1667, 0.6667, 0.4633], ["C", 0.3333, 0.0, 0.4633], ["C", 0.1667, 0.1667, 0.4633], ["C", 0.3333, 0.5, 0.4633], ["C", 0.5, 0.8333, 0.4633], ["C", 0.5, 0.3333, 0.4633], ["C", 0.6667, 0.6667, 0.4633], ["C", 0.8333, 0.0, 0.4633], ["C", 0.6667, 0.1667, 0.4633], ["C", 0.8333, 0.5, 0.4633], ["C", 0.0, 0.8333, 0.4633], ["C", 0.0, 0.3333, 0.4633], ["Si", 0.1667, 0.6667, 0.4231], ["Si", 0.3333, 0.0, 0.4231], ["Si", 0.1667, 0.1667, 0.4231], ["Si", 0.3333, 0.5, 0.4231], ["Si", 0.5, 0.8333, 0.4231], ["Si", 0.5, 0.3333, 0.4231], ["Si", 0.6667, 0.6667, 0.4231], ["Si", 0.8333, 0.0, 0.4231], ["Si", 0.6667, 0.1667, 0.4231], ["Si", 0.8333, 0.5, 0.4231], ["Si", 0.0, 0.8333, 0.4231], ["Si", 0.0, 0.3333, 0.4231], ["C", 1.0, 0.5, 0.4098], ["C", 0.1667, 0.8333, 0.4098], ["C", 0.0, 0.0, 0.4098], ["C", 0.1667, 0.3333, 0.4098], ["C", 0.3333, 0.6667, 0.4098], ["C", 0.3333, 0.1667, 0.4098], ["C", 0.5, 0.5, 0.4098], ["C", 0.6667, 0.8333, 0.4098], ["C", 0.5, 1.0, 0.4098], ["C", 0.6667, 0.3333, 0.4098], ["C", 0.8333, 0.6667, 0.4098], ["C", 0.8333, 0.1667, 0.4098], ["Si", 1.0, 0.5, 0.3695], ["Si", 0.1667, 0.8333, 0.3695], ["Si", 0.0, 0.0, 0.3695], ["Si", 0.1667, 0.3333, 0.3695], ["Si", 0.3333, 0.6667, 0.3695], ["Si", 0.3333, 0.1667, 0.3695], ["Si", 0.5, 0.5, 0.3695], ["Si", 0.6667, 0.8333, 0.3695], ["Si", 0.5, 1.0, 0.3695], ["Si", 0.6667, 0.3333, 0.3695], ["Si", 0.8333, 0.6667, 0.3695], ["Si", 0.8333, 0.1667, 0.3695], ["C", 0.1667, 0.6667, 0.356], ["C", 0.3333, 0.0, 0.356], ["C", 0.1667, 0.1667, 0.356], ["C", 0.3333, 0.5, 0.356], ["C", 0.5, 0.8333, 0.356], ["C", 0.5, 0.3333, 0.356], ["C", 0.6667, 0.6667, 0.356], ["C", 0.8333, 0.0, 0.356], ["C", 0.6667, 0.1667, 0.356], ["C", 0.8333, 0.5, 0.356], ["C", 0.0, 0.8333, 0.356], ["C", 0.0, 0.3333, 0.356], ["H", 0.1667, 0.6667, 0.3332], ["H", 0.3333, 0.0, 0.3332], ["H", 0.1667, 0.1667, 0.3332], ["H", 0.3333, 0.5, 0.3332], ["H", 0.5, 0.8333, 0.3332], ["H", 0.5, 0.3333, 0.3332], ["H", 0.6667, 0.6667, 0.3332], ["H", 0.8333, 0.0, 0.3332], ["H", 0.6667, 0.1667, 0.3332], ["H", 0.8333, 0.5, 0.3332], ["H", 0.0, 0.8333, 0.3332], ["H", 0.0, 0.3333, 0.3332], ["Si", 0.9959, 0.5017, 0.0003], ["Si", 0.1686, 0.834, 0.0011], ["Si", 0.0089, 0.9994, 0.998], ["Si", 0.1669, 0.337, 0.9996], ["Si", 0.3326, 0.6667, 0.0017], ["Si", 0.3357, 0.1642, 0.0007], ["Si", 0.4932, 0.4972, 0.0006], ["Si", 0.6661, 0.8293, 0.9978], ["Si", 0.4962, 0.993, 0.9998], ["Si", 0.6652, 0.3324, 0.0004], ["Si", 0.8291, 0.6605, 0.9994], ["Si", 0.8326, 0.1663, 0.9978], ["C", 0.1652, 0.6664, 0.0136], ["C", 0.3338, 0.9986, 0.0146], ["C", 0.1684, 0.1685, 0.0125], ["C", 0.3305, 0.4998, 0.0146], ["C", 0.502, 0.8314, 0.0136], ["C", 0.499, 0.3327, 0.0132], ["C", 0.6645, 0.6637, 0.0126], ["C", 0.8369, 0.9991, 0.0106], ["C", 0.6644, 0.1632, 0.0122], ["C", 0.8305, 0.4981, 0.0145], ["C", 0.9983, 0.8299, 0.0124], ["C", 0.9982, 0.3335, 0.0123], ["Si", 0.1661, 0.6666, 0.0538], ["Si", 0.3337, 0.9997, 0.0541], ["Si", 0.1665, 0.167, 0.0532], ["Si", 0.3327, 0.4999, 0.0541], ["Si", 0.5009, 0.8331, 0.0536], ["Si", 0.4998, 0.3332, 0.0536], ["Si", 0.6662, 0.6662, 0.0532], ["Si", 0.8343, 0.9998, 0.0524], ["Si", 0.6662, 0.1657, 0.053], ["Si", 0.8327, 0.4997, 0.054], ["Si", 0.9992, 0.8326, 0.0532], ["Si", 0.9994, 0.3331, 0.0531], ["C", 0.1667, 0.5, 0.067], ["C", 0.3333, 0.8333, 0.067], ["C", 0.1667, 1.0, 0.067], ["C", 0.3333, 0.3333, 0.067], ["C", 0.5, 0.6667, 0.067], ["C", 0.5, 0.1667, 0.067], ["C", 0.6667, 0.5, 0.067], ["C", 0.8333, 0.8333, 0.067], ["C", 0.6667, 1.0, 0.067], ["C", 0.8333, 0.3333, 0.067], ["C", 0.0, 0.6667, 0.067], ["C", 0.0, 0.1667, 0.067], ["Si", 0.1667, 0.5, 0.1073], ["Si", 0.3333, 0.8333, 0.1073], ["Si", 0.1667, 1.0, 0.1073], ["Si", 0.3333, 0.3333, 0.1073], ["Si", 0.5, 0.6667, 0.1073], ["Si", 0.5, 0.1667, 0.1073], ["Si", 0.6667, 0.5, 0.1073], ["Si", 0.8333, 0.8333, 0.1073], ["Si", 0.6667, 1.0, 0.1073], ["Si", 0.8333, 0.3333, 0.1073], ["Si", 0.0, 0.6667, 0.1073], ["Si", 0.0, 0.1667, 0.1073], ["C", 0.1667, 0.6667, 0.1208], ["C", 0.3333, 0.0, 0.1208], ["C", 0.1667, 0.1667, 0.1208], ["C", 0.3333, 0.5, 0.1208], ["C", 0.5, 0.8333, 0.1208], ["C", 0.5, 0.3333, 0.1208], ["C", 0.6667, 0.6667, 0.1208], ["C", 0.8333, 0.0, 0.1208], ["C", 0.6667, 0.1667, 0.1208], ["C", 0.8333, 0.5, 0.1208], ["C", 0.0, 0.8333, 0.1208], ["C", 0.0, 0.3333, 0.1208], ["Si", 0.1667, 0.6667, 0.161], ["Si", 0.3333, 0.0, 0.161], ["Si", 0.1667, 0.1667, 0.161], ["Si", 0.3333, 0.5, 0.161], ["Si", 0.5, 0.8333, 0.161], ["Si", 0.5, 0.3333, 0.161], ["Si", 0.6667, 0.6667, 0.161], ["Si", 0.8333, 0.0, 0.161], ["Si", 0.6667, 0.1667, 0.161], ["Si", 0.8333, 0.5, 0.161], ["Si", 0.0, 0.8333, 0.161], ["Si", 0.0, 0.3333, 0.161], ["C", 1.0, 0.5, 0.1743], ["C", 0.1667, 0.8333, 0.1743], ["C", 0.0, 0.0, 0.1743], ["C", 0.1667, 0.3333, 0.1743], ["C", 0.3333, 0.6667, 0.1743], ["C", 0.3333, 0.1667, 0.1743], ["C", 0.5, 0.5, 0.1743], ["C", 0.6667, 0.8333, 0.1743], ["C", 0.5, 1.0, 0.1743], ["C", 0.6667, 0.3333, 0.1743], ["C", 0.8333, 0.6667, 0.1743], ["C", 0.8333, 0.1667, 0.1743], ["Si", 1.0, 0.5, 0.2147], ["Si", 0.1667, 0.8333, 0.2147], ["Si", 0.0, 0.0, 0.2147], ["Si", 0.1667, 0.3333, 0.2147], ["Si", 0.3333, 0.6667, 0.2147], ["Si", 0.3333, 0.1667, 0.2147], ["Si", 0.5, 0.5, 0.2147], ["Si", 0.6667, 0.8333, 0.2147], ["Si", 0.5, 1.0, 0.2147], ["Si", 0.6667, 0.3333, 0.2147], ["Si", 0.8333, 0.6667, 0.2147], ["Si", 0.8333, 0.1667, 0.2147], ["C", 0.1667, 0.6667, 0.2281], ["C", 0.3333, 0.0, 0.2281], ["C", 0.1667, 0.1667, 0.2281], ["C", 0.3333, 0.5, 0.2281], ["C", 0.5, 0.8333, 0.2281], ["C", 0.5, 0.3333, 0.2281], ["C", 0.6667, 0.6667, 0.2281], ["C", 0.8333, 0.0, 0.2281], ["C", 0.6667, 0.1667, 0.2281], ["C", 0.8333, 0.5, 0.2281], ["C", 0.0, 0.8333, 0.2281], ["C", 0.0, 0.3333, 0.2281], ["H", 0.1667, 0.6667, 0.2509], ["H", 0.3333, 0.0, 0.2509], ["H", 0.1667, 0.1667, 0.2509], ["H", 0.3333, 0.5, 0.2509], ["H", 0.5, 0.8333, 0.2509], ["H", 0.5, 0.3333, 0.2509], ["H", 0.6667, 0.6667, 0.2509], ["H", 0.8333, 0.0, 0.2509], ["H", 0.6667, 0.1667, 0.2509], ["H", 0.8333, 0.5, 0.2509], ["H", 0.0, 0.8333, 0.2509], ["H", 0.0, 0.3333, 0.2509], ["Be", 0.3374, 0.8201, 0.9527], ["Be", 0.0917, 0.4939, 0.7896], ["O", 0.5056, 0.2245, 0.6884], ["O", 0.7358, 0.1083, 0.7195], ["O", 0.144, 0.7854, 0.8782], ["O", 0.3433, 0.4674, 0.6675], ["O", 0.2283, 0.0228, 0.9129], ["Sr", 0.9794, 0.1302, 0.7345], ["O", 0.8594, 0.7927, 0.8189], ["O", 0.2795, 0.8057, 0.6837], ["Be", 0.0987, 0.7296, 0.8479], ["Be", 0.2031, 0.0042, 0.9533], ["O", 0.1426, 0.9526, 0.6812], ["O", 0.2983, 0.8024, 0.921], ["Sr", 0.2006, 0.6277, 0.7274], ["O", 0.1709, 0.3733, 0.7147], ["O", 0.4607, 0.2915, 0.8865], ["O", 0.327, 0.667, 0.9663], ["O", 0.6801, 0.322, 0.6197], ["Sr", 0.0134, 0.9279, 0.8642], ["O", 0.4268, 0.6039, 0.7186], ["Be", 0.0124, 0.4541, 0.8359], ["O", 0.3406, 0.5178, 0.9202], ["O", 0.0836, 0.6127, 0.7735], ["O", 0.3283, 0.1928, 0.7922], ["O", 0.3751, 0.3743, 0.7494], ["Sr", 0.0845, 0.9159, 0.7812], ["O", 0.0633, 0.2244, 0.6664], ["O", 0.8687, 0.0753, 0.8485], ["Sr", 0.6166, 0.8365, 0.7427], ["Be", 0.141, 0.5469, 0.6355], ["O", 0.8485, 0.6691, 0.6198], ["O", 0.0041, 0.5223, 0.6191], ["O", 0.1769, 0.3417, 0.6184], ["Sr", 0.3643, 0.7939, 0.7992], ["O", 0.5249, 0.3654, 0.8297], ["Be", 0.8154, 0.4812, 0.9534], ["Sr", 0.4894, 0.5301, 0.7927], ["O", 0.2821, 0.1145, 0.8529], ["Sr", 0.0036, 0.3673, 0.9314], ["Sr", 0.2998, 0.6449, 0.8858], ["O", 0.1382, 0.447, 0.8504], ["O", 0.8223, 0.1455, 0.6177], ["O", 0.5268, 0.9863, 0.6194], ["O", 0.2088, 0.0869, 0.741], ["Sr", 0.7206, 0.1383, 0.8069], ["O", 0.6744, 0.8508, 0.6197], ["Sr", 0.3674, 0.9968, 0.7196], ["Be", 0.4761, 0.5635, 0.6908], ["O", 0.6315, 0.6304, 0.6817], ["O", 0.9765, 0.5113, 0.9656], ["O", 0.9955, 0.6782, 0.6652], ["Be", 0.9996, 0.5544, 0.681], ["O", 0.6996, 0.1889, 0.8584], ["Sr", 0.4646, 0.764, 0.6573], ["Sr", 0.0755, 0.2153, 0.8176], ["O", 0.1811, 0.3631, 0.9645], ["Sr", 0.3723, 0.0361, 0.6473], ["Be", 0.3303, 0.4559, 0.6332], ["Be", 0.3075, 0.0013, 0.8346], ["O", 0.8332, 0.1706, 0.9629], ["O", 0.462, 0.4915, 0.9661], ["Be", 0.4219, 0.2749, 0.854], ["O", 0.3335, 0.1462, 0.9659], ["O", 0.2943, 0.6257, 0.6201], ["O", 0.9238, 0.0263, 0.7822], ["Be", 0.9965, 0.679, 0.6311], ["Sr", 0.8279, 0.2801, 0.6561], ["O", 0.8404, 0.1612, 0.9026], ["Sr", 0.5951, 0.4345, 0.6504], ["Sr", 0.6358, 0.6272, 0.9313], ["O", 0.6684, 0.8196, 0.9631], ["O", 0.4644, 0.0315, 0.8279], ["Sr", 0.8532, 0.9877, 0.9335], ["O", 0.4769, 0.5103, 0.618], ["O", 0.1489, 0.8162, 0.6201], ["Be", 0.2697, 0.5289, 0.8306], ["Be", 0.7494, 0.0179, 0.6949], ["O", 0.0994, 0.4964, 0.6678], ["Sr", 0.6813, 0.8104, 0.8469], ["Be", 0.8001, 0.8419, 0.7903], ["Be", 0.3507, 0.1166, 0.8869], ["O", 0.0458, 0.9984, 0.9627], ["O", 0.6881, 0.0075, 0.6646], ["Be", 0.3304, 0.5263, 0.9535], ["O", 0.9031, 0.4946, 0.7069], ["O", 0.0169, 0.0436, 0.619], ["Be", 0.4935, 0.2641, 0.8016], ["O", 0.6323, 0.817, 0.794], ["O", 0.241, 0.5022, 0.7975], ["Sr", 0.017, 0.7276, 0.9268], ["O", 0.674, 0.3446, 0.9655], ["Sr", 0.7342, 0.4317, 0.8723], ["O", 0.6284, 0.3008, 0.7822], ["O", 0.1785, 0.8521, 0.8248], ["Be", 0.3066, 0.2177, 0.7606], ["O", 0.8064, 0.7342, 0.7633], ["O", 0.1889, 0.8518, 0.9656], ["Be", 0.2799, 0.9003, 0.8993], ["Be", 0.143, 0.814, 0.6754], ["Sr", 0.8694, 0.872, 0.6543], ["Be", 0.0779, 0.1928, 0.635], ["Be", 0.5349, 0.0808, 0.858], ["O", 0.3408, 0.1965, 0.6206], ["Be", 0.3221, 0.4478, 0.7295], ["Sr", 0.6224, 0.1516, 0.9315], ["O", 0.4339, 0.025, 0.8845], ["Sr", 0.842, 0.7087, 0.7136], ["Sr", 0.6878, 0.3021, 0.7287], ["Sr", 0.848, 0.5598, 0.796], ["Sr", 0.3166, 0.2878, 0.9298], ["Be", 0.8133, 0.1447, 0.8708], ["O", 0.4765, 0.9666, 0.9652], ["O", 0.82, 0.9279, 0.7046], ["O", 0.8246, 0.4718, 0.9193], ["O", 0.4177, 0.6467, 0.8398], ["Be", 0.156, 0.3874, 0.6798], ["O", 0.9714, 0.5704, 0.8425], ["O", 0.9578, 0.3701, 0.8065], ["O", 0.8212, 0.6379, 0.9642], ["Be", 0.684, 0.0025, 0.6301], ["O", 0.8112, 0.7916, 0.8952], ["O", 0.3972, 0.8455, 0.7503], ["Sr", 0.2605, 0.2028, 0.6921]]}, "definitions": "The barrier for holes is the channel's valence edge less the insulator's, and that for electrons is the insulator's conduction edge less the channel's. By our own rule, the glass's valence edge passes over one filled level for every 20 anions, which in oxides usually puts it 0.2 to 0.7 eV under the highest, and with nitrogen can put it further. Its conduction edge passes over up to as many empty levels that are spread over fewer than ten atoms.", "run_times": ["r²SCAN and HSE06 on the channel's crystal (8 atoms): 8 s on 16 vCPUs (Intel Xeon).", "melt, quench and vibrations of the glass with PET-MAD, 6 runs (120 atoms): 1,583 to 2,752 s each on 4 vCPUs (AMD EPYC, Intel Xeon).", "r²SCAN relaxation of the glass in the DFT code, 6 runs (120 atoms): 134 to 917 s each on 16 vCPUs (Intel Xeon).", "levels of the glass in the DFT code, once with HSE06 and twice with dielectric-dependent PBE0, 6 runs (120 atoms): 312 to 503 s each on 16 vCPUs (Intel Xeon).", "melt and quench of the insulator on the channel with PET-MAD, 10 runs (292 atoms): 798 to 3,548 s each on 16 vCPUs (AMD EPYC, Intel Xeon).", "r²SCAN relaxation of the stack in the DFT code, 10 runs (388 atoms): 260 to 775 s each on 16 vCPUs (Intel Xeon)."]}